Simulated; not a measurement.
{"formula": "GaAlSb2", "space_group": "R3m", "property": "point defect", "of": {"defect": "Sb on Ga's site"}, "method": {"name": "HSE06 supercell at one k-point, with the atoms held where r²SCAN+rVV10 left them after a search in PBEsol, and corrected for its size", "program": "VASP 6.6.1, with our DFT code for the band gap and the permittivities, and pydefect 0.10.1 for the correction", "known_error": "This sort of defect wasn't checked systematically, but donors' levels deeper than 0.1 eV were 0.3 eV from measured ones on average, and anion vacancies' 0.5 eV."}, "notes": ["Charges from +2 to 0 were calculated, in a supercell of 48 atoms whose images lie 11.5 Å apart. There, at one mean-value k-point, away from Γ, VASP relaxed nine defect structures with PBEsol, and then, with r²SCAN+rVV10, the best at each charge that the defect held. A relaxation stops, often at its first step in the second functional, once it is predicted to gain under 4 meV more in the first or 8 meV in the second, and that gain is counted. One that runs out of steps may have up to 50 meV left. The size correction (after Kumagai and Oba) uses a static permittivity of 13.6 to 13.8 by axis.", "Only the nearest neighbours are listed, so longer bonds may be left out.", "The remaining notes are on the crystal's structure and ground state.", "Without spin–orbit coupling, a narrow gap in r²SCAN+rVV10 of a compound of Sb, Te, Hg or Tl can be too wide as well as too narrow.", "With spin–orbit coupling a gap in r²SCAN+rVV10 is usually too narrow, so it needn't be nearer the real one than the gap without."], "caution": "Some of these results are doubtful; see the notes after them.", "structure": {"cell": {"a": 4.338, "c": 21.234}, "sites": [["Ga", "3a", 0, 0, 0], ["Al", "3a", 0, 0, 0.4997], ["Sb", "3a", 0, 0, 0.1246], ["Sb", "3a", 0, 0, 0.6253]], "relaxed_in": "r²SCAN+rVV10", "starting_structure": "a calculated one from the Materials Project"}, "values": {"host_band_gap_eV": 1.05, "stable_charges": [2, 1, 0], "further_charges_may_be_stable": true, "transition_levels": [{"charges": "+2/+1", "above_valence_band_eV": 0.54, "below_conduction_band_eV": 0.51}, {"charges": "+1/0", "above_valence_band_eV": 0.85, "below_conduction_band_eV": 0.2}]}, "ground_state": {"method": "r²SCAN+rVV10", "program": "our DFT code", "energy_above_hull_meV_per_atom": 3, "magnetic_order": "none"}, "notes_on_the_results": {"notes": ["VASP then ran HSE06 on three of the defect's structures and on the perfect cell, with the atoms held. Those are the states that were stable in r²SCAN or might become so, and the hybrid hasn't tested any other charge. The valence-band top is the perfect cell's highest level, moved by r²SCAN's step from its k-point to the true top, and the gap of 1.0 eV is HSE06's by our DFT code. These values leave out spin–orbit coupling, which narrows the ground state's gap by 0.21 eV.", "As the Fermi level rises through the gap, the defect's charge goes from +2 to +1, then 0. (+2/+1) lies 0.54 eV above the valence-band top and 0.51 eV below the conduction-band bottom. (+1/0) lies 0.85 eV above the valence-band top and 0.20 eV below the conduction-band bottom. No negative state was found to be stable in the gap.", "Counting from the valence-band top, the study from r²SCAN+rVV10's energies, in the same gap, has (+2/+1) at 0.41 eV; (+1/0) at 0.75 eV.", "At a charge of +2, it has 4 Sb at 2.84 Å, where Ga had 4 Sb at 2.65 Å. At a charge of +1, with one unpaired electron and 79% of the atoms' spin on five Sb, it has 4 Sb at 2.88 to 2.92 Å, where Ga had 4 Sb at 2.65 Å. At a charge of 0, it has 4 Sb at 2.91 to 2.98 Å, where Ga had 4 Sb at 2.65 Å.", "No run was made at a negative charge, since the search stops where PBEsol shows no level of the defect's own for more electrons, so such a state isn't ruled out."]}, "run_times": {"this_property": ["Our DFT code, r²SCAN single point, 2 runs (4 atoms): 5 s (108 k-points) and 8 s (392 k-points) on 4 vCPUs (AMD EPYC).", "Our DFT code, r²SCAN single point with band energies, 4 runs (4 atoms, 196 k-points): from 6 s (bands at 4 k-points) to 12 s (bands at 98 k-points) on 4 vCPUs, summing to 32 s.", "Our DFT code, HSE06 single point with band energies (4 atoms, 108 k-points, bands at 1 k-point): 20 s on 16 vCPUs (AMD EPYC).", "Our DFT code, r²SCAN DFPT Γ-point phonons, permittivity and Born charges with their ground state (4 atoms, 392 k-points, further k-points of its own for the field's response): 2.6 min on 4 vCPUs (Intel Xeon 6975P-C).", "pydefect, finite-size charge corrections, 8 runs: 2 to 3 s each on 4 vCPUs, summing to 17 s.", "Its runs, timed or not, include those on the perfect crystal, and the semilocal search for the defect's structures."]}}